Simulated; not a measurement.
{"formula": "Nb3SIBr3Cl3", "space_group": "P3m1", "property": "band gap", "method": {"name": "HSE06, without phonons or spin–orbit coupling, but for the values that name the coupling", "program": "dft", "known_error": "We have no test on such crystals, and in our tests on other compounds of early transition metals HSE06 was usually wider than the measured gap, mostly an edge of absorption, by 0.4 to 1.0 eV."}, "notes": ["The change that spin–orbit coupling makes to the gap is from HSE06 made self-consistent with it."], "structure": {"cell": {"a": 7.111, "c": 6.285}, "sites": [["Nb", "3d", 0.133, 0.867, 0], ["S", "1a", 0, 0, 0.2793], ["I", "1b", "1/3", "2/3", 0.738], ["Br", "3d", 0.5026, 0.4974, 0.2249], ["Cl", "3d", 0.8373, 0.1627, 0.7525]], "relaxed_in": "r²SCAN+rVV10", "starting_structure": "a calculated one from the Open Quantum Materials Database"}, "values": {"band_gap_eV": 1.68, "gap_type": "direct", "valence_top_at": "M", "conduction_bottom_at": "M", "least_direct_gap_eV": 1.68, "band_gap_with_spin_orbit_eV": 1.67, "least_direct_gap_with_spin_orbit_eV": 1.67}, "ground_state": {"method": "r²SCAN+rVV10", "program": "dft", "energy_above_hull_meV_per_atom": 0, "band_gap_eV": 1.01, "band_gap_with_spin_orbit_eV": 1.0, "magnetic_order": "none"}, "run_times": {"this_property": ["HSE06 single point with band energies, 2 runs (11 atoms): 22 s (18 k-points, bands at 2 k-points) and 61 s (80 k-points, bands at 4 k-points) on 16 vCPUs (AMD EPYC).", "HSE06+SOC single point with band energies (11 atoms, 18 k-points, bands at 2 k-points): 1.9 min on 16 vCPUs (AMD EPYC).", "Together these used 53 vCPU-minutes."]}}